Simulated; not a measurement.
{"formula": "SrHfO3", "space_group": "I4/mcm", "property": "point defect", "of": {"defect": "O vacancy", "site": ["O", "4a", 0, 0, 0.25]}, "method": {"name": "HSE06 supercell at one k-point, with the atoms held where r²SCAN left them after a search in PBEsol, and corrected for its size", "program": "VASP 6.6.1, with our DFT code for the band gap and the permittivities, and pydefect 0.10.1 for the correction", "known_error": "Seven anion vacancies' levels were 0.5 eV from measured ones on average."}, "notes": ["The remaining notes are on the crystal's structure and ground state.", "A real form can lie above another if it is made at high pressure or temperature. DFT can also misrank two forms, as r²SCAN puts rutile above anatase, and hcp Co above bcc.", "The gap in r²SCAN is typically 20 to 30% too narrow, by our tests.", "With spin–orbit coupling a gap in r²SCAN is usually too narrow, so it needn't be nearer the real one than the gap without."], "caution": "Some of these results are doubtful; see the notes after them.", "values": {"host_band_gap_eV": 5.72, "stable_charges": [2, 1, 0], "further_charges_may_be_stable": true, "transition_levels": [{"charges": "+2/+1", "above_valence_band_eV": 3.53, "below_conduction_band_eV": 2.19}, {"charges": "+1/0", "above_valence_band_eV": 4.24, "below_conduction_band_eV": 1.49}]}, "structure": {"cell": {"a": 5.742, "c": 8.295}, "sites": [["Sr", "4b", 0, 0.5, 0.25], ["Hf", "4c", 0, 0, 0], ["O", "4a", 0, 0, 0.25], ["O", "8h", 0.1958, 0.6958, 0]], "relaxed_in": "r²SCAN", "starting_structure": "a calculated one from the Materials Project"}, "ground_state": {"method": "r²SCAN", "program": "our DFT code", "energy_above_hull_meV_per_atom": 7, "magnetic_order": "none"}, "notes_on_the_results": {"notes": ["The perfect crystal gains by a distortion that a defect or a carrier set off in another calculation, so it is probably unstable at 0 K, and these numbers are for the undistorted form.", "Charges from +2 to 0 were calculated, in a supercell of 60 atoms whose images lie 10.0 Å apart. There, at one mean-value k-point, away from Γ, VASP relaxed eight defect structures with PBEsol, and then, with r²SCAN, the best at each charge that the defect held. A relaxation stops, often at its first step in the second functional, once it is predicted to gain under 4 meV more in the first or 8 meV in the second, and that gain is counted. One that runs out of steps may have up to 50 meV left. The size correction (after Kumagai and Oba) uses a static permittivity of 26 to 38 by axis. Of two sites it is on the one that is lowest at a charge of +2, by 0.08 eV in PBEsol. Its other charges were started only there, and on another site its levels may differ.", "VASP then ran HSE06 on three of the defect's structures and on the perfect cell, with the atoms held. Those are the states that were stable in r²SCAN or might become so, and the hybrid hasn't tested any other charge. The valence-band top is the perfect cell's highest level, moved by r²SCAN's step from its k-point to the true top, and the gap of 5.7 eV is HSE06's by our DFT code. These values leave out spin–orbit coupling, which narrows the ground state's gap by 0.12 eV.", "As the Fermi level rises through the gap, the defect's charge goes from +2 to +1, then 0. (+2/+1) lies 3.53 eV above the valence-band top and 2.19 eV below the conduction-band bottom. (+1/0) lies 4.24 eV above the valence-band top and 1.49 eV below the conduction-band bottom. No negative state was found to be stable in the gap.", "Counting from the valence-band top, the study from r²SCAN's energies, in the same gap, has (+2/+1) at 3.47 eV; (+1/0) at 4.27 eV.", "At a charge of +2, its 2 nearest Hf (at first 2.07 Å away) move about 0.15 Å outwards. At a charge of +1, with one unpaired electron and 51% of the atoms' spin on two Hf, its 2 nearest Hf (at first 2.07 Å away) move about 0.1 Å outwards. At a charge of 0, its 2 nearest Hf (at first 2.07 Å away) move by under 0.05 Å on average.", "No run was made at a negative charge, since the search stops where PBEsol shows no level of the defect's own for more electrons, so such a state isn't ruled out.", "HSE06 often makes so wide a gap too narrow, by a few tenths of an eV or, in the widest, by over 2 eV, so levels may lie further from one edge or both than is given, and one just inside the true gap may be missed.", "The remaining notes are on the crystal's structure and ground state.", "The crystal lies 7 meV per atom above another structure of this formula, one from the Materials Project in space group Pnma."]}, "run_times": {"this_property": ["Our DFT code, HSE06 single point with band energies (10 atoms, 75 k-points, bands at 2 k-points): 29 s on 16 vCPUs (AMD EPYC).", "Our DFT code, r²SCAN single point with band energies (10 atoms, 5×5×5 k-mesh, bands at 4 k-points): 9 s on 4 vCPUs (AMD EPYC).", "Our DFT code, r²SCAN DFPT Γ-point phonons, permittivity and Born charges with their ground state (10 atoms, 75 k-points, further k-points of its own for the field's response): 50 s on 4 vCPUs (Intel Xeon 6975P-C).", "pydefect, finite-size charge corrections, 9 runs: 2 to 3 s each on 4 vCPUs, summing to 22 s.", "Its runs, timed or not, include those on the perfect crystal, and the semilocal search for the defect's structures."]}}